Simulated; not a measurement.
{"formula": "Y2Ir3GaSi4", "space_group": "P-4m2", "property": "Mössbauer parameters", "of": {"nucleus": "193Ir"}, "method": {"name": "r²SCAN", "program": "dft", "known_error": "These runs use's own PAW data, which differ from the ground state's."}, "notes": ["Spin–orbit coupling is left out, which can move the gradients at and beside Ir. In our tests it moved some heavy elements' by next to nothing, and Bi's in Bi₂Se₃ by over half."], "values": {"sites": {"Ir1": {"isomer_shift_mm_per_s": -0.07, "quadrupole_splitting_mm_per_s": -2.76, "Vzz_1e21_V_per_m2": -17.9, "asymmetry": 0, "Vzz_axis": "along c"}, "Ir2": {"isomer_shift_mm_per_s": 1.27, "quadrupole_splitting_mm_per_s": -0.44, "Vzz_1e21_V_per_m2": -2.66, "asymmetry": 0.68, "Vzz_axis": "at right angles to c"}}, "mean_isomer_shift_mm_per_s": 0.83}, "structure": {"cell": {"a": 4.083, "c": 10.1}, "sites": [["Y", "2g", 0, 0.5, 0.2559], ["Ir", "1a", 0, 0, 0], ["Ir", "2g", 0, 0.5, 0.6246], ["Ga", "1b", 0.5, 0.5, 0], ["Si", "1c", 0.5, 0.5, 0.5], ["Si", "1d", 0, 0, 0.5], ["Si", "2g", 0, 0.5, 0.8567]], "relaxed_in": "r²SCAN", "starting_structure": "a calculated one from the Alexandria database"}, "ground_state": {"method": "r²SCAN", "program": "dft", "energy_above_hull_meV_per_atom": 87, "magnetic_order": "none"}, "notes_on_the_results": {"notes": ["The parameters are for atoms at rest. Velocities are for the γ ray of 73 keV. The splitting has the sign of eQVzz, for the ground level's tabulated quadrupole moment Q of +751 mb (Stone, IAEA, INDC(NDS)-0833, 2021). A site's number counts its element's sites in the structure's order.", "By Löwdin's projections in the DFT code, Ir1's d orbitals hold 8.16 electrons, and dxy + dx²−y² − (dxz + dyz)/2 − dz² is 0.00, with z along the axis of Vzz; Ir2's d orbitals hold 8.18 electrons, and dxy + dx²−y² − (dxz + dyz)/2 − dz² is +0.01, with z along the axis of Vzz. These counts move charge from anions to cations, so they compare only between sites with like neighbours, and to about 0.03 electron. A positive imbalance makes Vzz more positive, but uneven p orbitals, which aren't counted, often outweigh it.", "The isomer shift is against Ir metal, from the density at the nucleus by a straight line that is fitted to the measured shifts of 7 sites. So few sites make the known error itself unsure, and five of them are complex ions, which we calculated in salts of our own choice."]}, "run_times": {"this_property": ["r²SCAN single point with electric field gradients (10 atoms, 2,312 k-points): 2.2 min on 4 vCPUs (Intel Xeon).", "r²SCAN single point with electric field gradients on a coarser k-mesh as a check (10 atoms, 1,152 k-points): 85 s on 4 vCPUs (Intel Xeon).", "r²SCAN single point (10 atoms, 576 k-points): 32 s on 4 vCPUs (AMD EPYC).", "Together these used 16 vCPU-minutes."]}}